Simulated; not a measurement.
{"formula": "Ca2FeReO6", "space_group": "P2_1/c", "property": "surface energy and work function", "of": {"face": "(1 0 -1)", "termination": "half a plane of O, with half a plane of O at 0.51 Å, O at 1.11 Å, Ca2FeRe at 1.56 Å, O at 2.02 Å, 2 O at 2.65 Å, 2 O at 3.16 Å and O at 3.79 Å beneath it as cut"}, "method": {"name": "r²SCAN on a slab", "program": "dft", "known_error": "In our r²SCAN tests on four faces of Fe and Ni, work functions were 0.25 to 1.0 eV too low, and Fe's mean surface energy matched measurement; other magnets' are untested."}, "notes": ["The slab was started in the crystal's magnetic order, and no other was tried at the face.", "The surface stress is rough: in our test on one face of a metal, it went from 0.8 to 1.9 N/m with the mesh and the thickness.", "The moments are sizes, for each element's outermost atoms, however deep those lie. Each is within a sphere whose radius is about 0.4 of its atom's shortest bond, so a change in that bond at the face changes the value by that alone.", "The cut isn't flat, but goes round some atoms.", "The cut breaks 18.8 Ca–O (2.33 to 2.67 Å) and 9.4 Fe–O (2.03 to 2.04 Å) bonds per nm², for the two new faces together.", "The slab's atoms weren't shaken in DFT, so any distortion that orders the orbitals at the face may have been missed. In our tests with a U on six faces whose ions have a choice of orbitals, shaking lowered two surface energies, by 12 and 23%.", "The slab is bare and stoichiometric. A learned potential (PET-OMat) chose its cut and starting positions, from which r²SCAN relaxed it. A reconstruction may have been missed, and no other thickness was tried.", "The values leave out spin–orbit coupling.", "The remaining notes are on the crystal's structure and ground state.", "Without a U, r²SCAN can turn an insulating oxide or halide with moments into a metal.", "The magnetic orders were compared without spin–orbit coupling, which is strong on Re, and can change which is lowest.", "r²SCAN can give a metal moments that are too large, or that the real one lacks, and can choose the wrong order."], "caution": "Some of these results are doubtful; see the notes after them.", "values": {"surface_energy_J_per_m2": 1.07, "work_function_eV": null, "tensile_surface_stress_averaged_over_directions_N_per_m": 0.5, "outer_atoms_move_out_from_slab_middle_A": {"O": -0.07}, "moment_within_spheres_of_topmost_atoms_μB": {"Re": 0.29, "Fe": 3.38}, "their_moment_within_spheres_in_the_crystal_μB": {"Re": 0.7, "Fe": 3.73}}, "structure": {"cell": {"a": 5.372, "b": 5.546, "c": 9.341, "beta": 124.94}, "sites": [["Ca", "4e", 0.2363, 0.0519, 0.7489], ["Fe", "2a", 0, 0, 0], ["Re", "2d", 0.5, 0, 0.5], ["O", "4e", 0.1646, 0.1995, 0.4558], ["O", "4e", 0.2572, 0.7103, 0.4537], ["O", "4e", 0.3413, 0.0252, 0.2558]], "relaxed_in": "r²SCAN", "starting_structure": "a calculated one from the Materials Project", "slab": {"atoms": 40, "thickness_A": 10.7, "surface_cell": {"a": 5.55, "b": 7.66, "gamma": 90.0}}}, "ground_state": {"method": "r²SCAN", "program": "dft", "energy_above_hull_meV_per_atom": 0, "magnetic_order": "ferrimagnetic"}, "notes_on_the_results": {"notes": ["The crystal has next to no gap, but the slab has one of 0.20 eV, and its Fermi level is taken at the middle of that. So its levels are unreliable, and aren't given as values.", "In r²SCAN+U (U = 2.5 eV on Fe) the crystal has a gap of 0.14 eV. Here it's relaxed and cut without the U, which our slabs keep only for closed shells, or for magnets with a clear gap. The slab's d or f electrons may still have settled in other orbitals than the crystal's, which isn't checked directly."]}, "run_times": {"this_property": ["The learned potential PET-OMat, first guess at the structure, which DFT may not use (20 atoms): 7 s on 4 vCPUs (Intel Xeon).", "The learned potential PET-OMat, screening and relaxations of candidate slabs, 3 runs (at most 96 atoms): from 1.8 min (1 face) to 5.0 min (14 faces) on 16 vCPUs, summing to 9.1 min.", "r²SCAN relaxation in a fixed cell (40 atoms, 35 k-points, spin-polarised, cell with vacuum, 8 steps): 10 s on one H100 GPU.", "r²SCAN relaxation in a fixed cell, 2 runs (40 atoms, spin-polarised, cell with vacuum, 7 steps): 4.9 min (35 k-points) and 7.3 min (49 k-points) on 16 vCPUs (Intel Xeon).", "r²SCAN single point, 6 runs (spin-polarised): from 53 s (20 atoms, 1,056 k-points) to 7.2 min (40 atoms, 110 k-points, cell with vacuum) on 16 vCPUs, summing to 21 min.", "r²SCAN single point with band energies, 2 runs (40 atoms, spin-polarised, cell with vacuum): 6.9 min (80 k-points, bands at 22 k-points) and 8.0 min (88 k-points, bands at 29 k-points) on 16 vCPUs (Intel Xeon).", "Together these used 15 vCPU-hours and 10 s of an H100.", "These runs were for 3 cuts of its faces together."]}}